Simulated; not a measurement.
{"formula": "ZnInGaO4", "space_group": "R3m", "property": "point defect", "of": {"defect": "Zr on Ga's site"}, "method": {"name": "HSE06 supercell at one k-point, with the atoms relaxed from where r²SCAN left them after a search in PBEsol, and corrected for its size, with r²SCAN's changes of energy in a larger supercell of 175 atoms", "program": "VASP 6.6.1, with our DFT code for the band gap and the permittivities, and pydefect 0.10.1 for the correction", "known_error": "Twenty donors' levels were 0.13 eV from measured ones on average, but the eight deeper than 0.1 eV were 0.3 off and the worst 1.2; those tests had no larger supercell and no relaxation in the hybrid. This method failed a later check on impurities of many sorts, though it would have passed without the cases in Ge. It missed 11 of 52 measured levels, and we allowed at most a fifth. With each missed one put at a band edge, it was off by 17% of the gap on average, and a guess of mid-gap by 24%. That leaves out 54 more, which it hadn't settled or hadn't been run for. Of the 33 in hosts other than Ge it missed 2, and was off by 9%, against that guess's 24%."}, "notes": ["Charges from +1 to −1 were calculated, in a supercell of 63 atoms whose images lie 9.9 Å apart. There, at one mean-value k-point, away from Γ, VASP relaxed eleven defect structures with PBEsol, and then, with r²SCAN, the best at each charge that the defect held. A relaxation stops, often at its first step in the second functional, once it is predicted to gain under 4 meV more in the first or 8 meV in the second, and that gain is counted. One that runs out of steps may have up to 50 meV left. The size correction (after Kumagai and Oba) uses a static permittivity of 9.4 to 13.0 by axis.", "Only the nearest neighbours are listed, so longer bonds may be left out.", "The remaining notes are on the crystal's structure and ground state.", "The gap of an oxide of Zn, Cd, In or tetravalent Sn in r²SCAN is often half the real one."], "caution": "Some of these results are doubtful; see the notes after them.", "structure": {"cell": {"a": 3.311, "c": 25.764}, "sites": [["Zn", "3a", 0, 0, 0], ["In", "3a", 0, 0, 0.2157], ["Ga", "3a", 0, 0, 0.4316], ["O", "3a", 0, 0, 0.0977], ["O", "3a", 0, 0, 0.3553], ["O", "3a", 0, 0, 0.5074], ["O", "3a", 0, 0, 0.9235]], "relaxed_in": "r²SCAN", "starting_structure": "a calculated one from the Materials Project"}, "values": {"host_band_gap_eV": 3.03, "stable_charges": [1, 0], "further_charges_may_be_stable": true, "transition_levels": [{"charges": "+1/0", "above_valence_band_eV": 3.0, "below_conduction_band_eV": 0.03, "kind": "shallow donor"}]}, "ground_state": {"method": "r²SCAN", "program": "our DFT code", "energy_above_hull_meV_per_atom": 22, "magnetic_order": "none"}, "notes_on_the_results": {"notes": ["VASP then relaxed the perfect cell and two of the defect's structures in HSE06, on the same lattice. The perfect cell's atoms moved by up to 0.02 Å, which gained 0.02 eV, and the defect's structures were given the same moves beforehand. The valence-band top is the perfect cell's highest level, moved by r²SCAN's step from its k-point to the true top. The gap of 3.03 eV is HSE06's by our DFT code on r²SCAN's structure, plus the 0.02 eV by which relaxing widened it at the cell's k-point.", "With r²SCAN, VASP also relaxed the states that are stable or nearly so in a larger supercell, of 175 atoms whose images lie 12.8 Å apart, and corrected them likewise. That changed their energies by −0.05 eV at +1. HSE06 wasn't run in that cell, and its energies at those charges are given the same changes.", "As the Fermi level rises through the gap, the defect's charge goes from +1 to 0. (+1/0) is shallow: no deeper state of its electron was found, and a hydrogen-like model with a calculated band mass of 0.23 free-electron masses binds it by roughly 0.029 eV. No negative state was found to be stable in the gap.", "Counting from the valence-band top, the study from r²SCAN's energies, in HSE06's gap of 3.01 eV on r²SCAN's structure, has (+1/0) shallow, about 0.029 eV from the conduction-band bottom by a hydrogen-like model.", "At a charge of +1, it has 5 O at 1.98 to 2.06 Å, where Ga had 5 O at 1.91 to 1.97 Å.", "In HSE06 some of the charge is in a band at a charge of 0, so that state is left out.", "The defect's own relaxation in HSE06 gained 0.02 eV at +1.", "Where Zr has a partly filled d or f shell, its levels are less sure, since its starting structures and spins come from semilocal functionals, and a hybrid too can misplace such a shell. At a charge of −1 the extra electrons spread widely from each of the search's usual starting structures that settled in PBEsol, whose conduction band lies too low. So four distorted starting structures were relaxed again at a k-point where that band lies 1.12 eV higher. None gave a settled structure with those electrons localised in the gap. A DX centre isn't ruled out.", "These further numbers aren't settled. A state at a charge of 0 isn't counted, since some of the charge is in a band. If it is counted, then by HSE06's own states, at +1 and 0, (+1/0) lies 0.73 eV inside the conduction band. The energy of so spread an electron depends on the cell. At its one k-point, the perfect crystal's lowest empty level lies 0.98 eV above the conduction-band bottom, and the electron gains up to 0.18 eV by exchange with itself.", "A shallow level's depth isn't the hybrid's own, since the model takes its mass and permittivity from the study in r²SCAN. HSE06 often makes so wide a gap too narrow, by a few tenths of an eV or, in the widest, by over 2 eV, so levels may lie further from one edge or both than is given, and one just inside the true gap may be missed.", "The functionals r²SCAN, HSE06 and DD-RSH-CAM agree that this defect can turn positive (a donor level), and that it is stable at a charge of +1 and 0. A level counts here however deep it is, and needn't dope the crystal. Further charges may be stable in each. The one level that can be compared is (+1/0): r²SCAN, HSE06 and DD-RSH-CAM make it shallow by the same hydrogen-like model, and differ by under 1% of the gap. These results aren't independent: each hybrid starts from r²SCAN's structures and spins and tries no other charge, and r²SCAN takes HSE06's band edges.", "Across a series of dopants on Ga's site in this crystal, r²SCAN and HSE06 agree on the trend of the levels that both give as values. Among 9 dopants, 36 pairs of those levels have the same charges and lie at least 5% of the gap apart in some functional, and both put 36 of these pairs in the same order. That leaves out any level that one of them doesn't settle, on which they may agree less. On whether a dopant can turn positive, negative, both or neither anywhere in the gap, they agree for 14 of the 14 whose stable charges both give. DD-RSH-CAM has too few of those levels to be compared."]}, "run_times": {"this_property": ["Our DFT code, r²SCAN single point (7 atoms, 121 k-points): 4 s on 4 vCPUs (AMD EPYC).", "Our DFT code, HSE06 single point with band energies (7 atoms, 121 k-points, bands at 3 k-points): 31 s on 16 vCPUs (AMD EPYC).", "Our DFT code, r²SCAN single point with band energies (7 atoms, 432 k-points, bands at 4 k-points): 5 s on 4 vCPUs (AMD EPYC).", "Our DFT code, r²SCAN DFPT Γ-point phonons, permittivity and Born charges with their ground state (7 atoms, 256 k-points, further k-points of its own for the field's response): 15 s on 16 vCPUs (AMD EPYC).", "pydefect, finite-size charge corrections, 12 runs: 1 to 3 s each on 4 vCPUs (AMD EPYC), summing to 21 s.", "Its runs, timed or not, include those on the perfect crystal, and the semilocal search for the defect's structures."]}}